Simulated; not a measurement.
{"formula": "CdCr2S4", "space_group": "Fd-3m", "property": "the elastic constants, and the bulk, shear and Young's moduli, in a hybrid", "method": {"name": "small strains in a hybrid, starting from the crystal as relaxed in r²SCANh", "program": "dft", "run_in": "r²SCANh", "as_run": ["The DFT code strained the relaxed crystal in r²SCANh. Its stresses aren't corrected for its coarse k-mesh, since r²SCAN may not hold this insulator's state."], "in_general": "The crystal is strained slightly along each independent direction, in the hybrid that relaxed it and its own magnetic order. Each cell's atoms are relaxed on a coarse k-mesh, and r²SCAN's change of stress on a fine one corrects for that, except in a magnetic or correlated insulator, or where a strain nearly closes r²SCAN's gap. The moduli are Hill's means at 0 K. The DFT code relaxes the crystal and each strained cell's atoms, and gives the stresses. Our own scripts combine them and fit the constants."}, "notes": ["The DFT code strained the relaxed crystal in r²SCANh. Its stresses aren't corrected for its coarse k-mesh, since r²SCAN may not hold this insulator's state."], "structure": {"origin_choice": 2, "cell": {"a": 10.278}, "sites": [["Cd", "8a", 0.125, 0.125, 0.125], ["Cr", "16d", 0.5, 0.5, 0.5], ["S", "32e", 0.265, 0.265, 0.265]], "relaxed_in": "r²SCANh", "starting_structure": "a measured one from the Crystallography Open Database"}, "values": {"bulk_modulus_in_GPa": 91, "shear_modulus_in_GPa": 36, "Young's_modulus_in_GPa": 95}, "notes_on_the_results": {"notes": ["Elastic constants in GPa (atoms relaxed under strains of about 1%): C₁₁ = 122, C₁₂ = 75.8, C₄₄ = 48.0.", "A polycrystal, by Hill's mean: bulk modulus 91.3 GPa, shear modulus 35.9 GPa, Young's modulus 95.2 GPa, Poisson's ratio 0.33."]}, "run_times": {"this_calculation": ["r²SCANh relaxation in a fixed cell for the elastic constants, 3 runs (14 atoms, 3×3×3 k-mesh, spin-polarised): from 73 s (3 steps) to 4.3 min (5 steps) on 16 vCPUs (AMD EPYC), summing to 9.3 min."]}}